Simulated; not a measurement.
{"material": "Ag(111) on Mo₂C(101) (ζ-Fe₂N structure)", "family": "metal films on conducting carbides and nitrides", "design": {"metal": "Ag(111)", "substrate": "Mo2C(101)"}, "interface": "Ag(111) on Mo₂C(101) (ζ-Fe₂N structure)", "metal_structure": "fcc", "model": "A clean film on a clean face, at 0 K. It is strained to a common cell with at least six of its atoms to a layer, and never to a smaller one or a multiple of that, even where the two lattices match, so it usually meets the face at many different sites. The work of adhesion is the work to part them, or twice the metal's surface energy if that is less. The contact angle follows from it by the Young–Dupré equation.", "method": "r²SCAN+rVV10 with PAW, in the DFT code. The learned potential PET-MAD searched for the face's reconstruction and the film's placing, and DFT relaxed the lowest that it found, with the ceramic's lower half held and the film's outer layers rigid. There is no dipole correction. The search had left different reconstructions on the slab's top and its underside, and the film was laid on each. The first is the top's, and the second is the underside's, copied to the top. The work is counted from the more stable interface, which is the first, to the lower of the two bare slabs and of the two free films. The structures, the distances and the work before the sides relax are that interface's. The ceramic's surface energy is that of a slab with the lower of those two reconstructions on both sides, by r²SCAN+rVV10, with its own PAW datasets and a smooth cutoff centred on 450 eV. Each material's crystal, the ceramic's surface energy and the metal's were calculated once beforehand, and aren't among this design's timed runs. The crystals are from the DFT code, and a surface energy whose method isn't given above is from the DFT code.", "check_against_measurements": {"summary": "The work of adhesion was compared with published wetting, mostly read at second hand (Samsonov 1980, Xiao 1996, Nicholas 1998, Frage 2002, and others). Nearly all is of liquid drops, whose works were divided by 0.78, the median ratio of the liquids' measured tensions to the calculated surface energies. Only six pairs on these crystals were scored, too few for a verdict. Changes between Ag, Cu, Co and Ni on TiN were 0.89 J/m² off, against 1.68 for predicting none. The one change of substrate was 2.7 J/m² off, against a single doubtful angle for Co on ZrN, so the least change is supported only for a change of metal. On TiN and TiC, Ag, Cu, Co and Sn came out 0.5 to 1.2 J/m² too high. Pairs that reacted in the laboratory or were disputed were left out, though some are allowed here, such as Co on TiC. The angle was not scored, and the height is unchecked. Those six are all on the rock salt structure. Two that were found later, Cu on Mo₂C and Ag on Ti₂SnC, were missed by 0.1 and 0.2 J/m². The second was calculated to wet fully, so its value is just twice silver's surface energy. The other structures are unchecked, as are films of Sb, Bi and compounds.", "properties": {"work of adhesion": {"bar": "missed, with an error in a change of 1.30 J/m² where at most 0.45 was allowed, on 4 independent changes where 8 were needed", "least_change_taken_as_resolved": "1.5 J/m²"}}}, "caution": "Some of these results are doubtful; see the notes after them.", "work_of_adhesion_J_per_m2": 2.3, "work_to_part_J_per_m2": 2.3, "work_to_part_before_sides_relax_J_per_m2": 2.84, "work_to_part_by_PET_MAD_J_per_m2": null, "given_back_as_sides_relax_J_per_m2": null, "contact_angle_degrees": 31, "metal_surface_energy_J_per_m2": 1.24, "ceramic_surface_energy_mean_of_both_faces_J_per_m2": 3.02, "first_layer_above_highest_ceramic_atom_angstrom": 2.05, "first_layer_to_nearest_ceramic_atom": {"Ag–Mo": {"least_angstrom": 2.69, "mean_angstrom": 2.9, "film_atoms": 12, "film_atoms_near_the_least": 11, "near_means_within_angstrom": 0.35}, "Ag–C": {"least_angstrom": 2.27, "mean_angstrom": 2.92, "film_atoms": 12, "film_atoms_near_the_least": 4, "near_means_within_angstrom": 0.35}}, "in_the_top_angstrom_of_a_cell_of_the_bare_face": "2 C and 4 Mo, for the reconstruction under the film", "area_angstrom2": 84.8, "film_principal_strains": [0.048, -0.0624], "angle_as_laid_between_film_shortest_in_plane_bond_and_face_shortest_repeat_degrees": 0.0, "k_mesh": [4, 2, 1], "crystals": ["Mo₂C is indexed in Pbcn, with a = 4.718 Å, b = 6.040 Å, c = 5.197 Å, as DFT relaxed it. It started from the Materials Project's entry mp-1552, which PET-MAD relaxed first."], "structure_relaxed_by_PET_MAD": {"cell_angstrom": [[0.0, 6.04, 0.0], [-14.039, 0.0, 0.0], [0.0, 0.0, 29.547]], "elements": ["Mo", "Mo", "Mo", "Mo", "C", "C", "C", "C", "Mo", "Mo", "Mo", "Mo", "Mo", "Mo", "Mo", "Mo", "C", "C", "C", "C", "Mo", "Mo", "Mo", "Mo", "Mo", "Mo", "Mo", "Mo", "C", "C", "C", "C", "Mo", "Mo", "Mo", "Mo", "Mo", "Mo", "Mo", "Mo", "C", "C", "C", "C", "Mo", "Mo", "Mo", "Mo", "Mo", "Mo", "Mo", "Mo", "C", "C", "C", "C", "Mo", "Mo", "Mo", "Mo", "Mo", "Mo", "Mo", "Mo", "C", "C", "C", "C", "Mo", "Mo", "Mo", "Mo", "Ag", "Ag", "Ag", "Ag", "Ag", "Ag", "Ag", "Ag", "Ag", "Ag", "Ag", "Ag", "Ag", "Ag", "Ag", "Ag", "Ag", "Ag", "Ag", "Ag", "Ag", "Ag", "Ag", "Ag", "Ag", "Ag", "Ag", "Ag", "Ag", "Ag", "Ag", "Ag", "Ag", "Ag", "Ag", "Ag", "Ag", "Ag", "Ag", "Ag", "Ag", "Ag", "Ag", "Ag", "Ag", "Ag", "Ag", "Ag"], "positions_angstrom": [[-6.094, 3.778, 5.5], [-13.114, 3.778, 5.5], [-6.236, 0.759, 5.655], [-13.255, 0.759, 5.655], [-1.283, 0.702, 5.688], [-8.303, 0.702, 5.688], [-4.729, 2.273, 5.515], [-11.748, 2.273, 5.515], [-3.352, 0.756, 6.053], [-10.371, 0.756, 6.053], [-3.399, 3.776, 6.266], [-10.419, 3.776, 6.266], [-1.224, 2.31, 7.119], [-8.244, 2.31, 7.119], [-1.192, 5.34, 7.238], [-8.212, 5.34, 7.238], [-4.725, 5.299, 5.513], [-11.745, 5.299, 5.513], [-6.771, 3.784, 7.381], [-13.79, 3.784, 7.381], [-5.303, 5.31, 7.677], [-12.323, 5.31, 7.677], [-5.309, 2.242, 7.677], [-12.329, 2.242, 7.677], [-3.107, 3.813, 8.815], [-10.127, 3.813, 8.815], [-3.076, 0.716, 8.804], [-10.096, 0.716, 8.804], [-5.149, 0.739, 9.147], [-12.168, 0.739, 9.147], [-1.639, 2.281, 9.147], [-8.659, 2.281, 9.147], [-0.207, 0.736, 9.407], [-7.227, 0.736, 9.407], [-0.174, 3.756, 9.443], [-7.194, 3.756, 9.443], [-5.006, 2.284, 10.594], [-12.029, 2.29, 10.597], [-4.969, 5.325, 10.627], [-11.986, 5.33, 10.636], [-0.044, 5.291, 10.887], [-7.068, 5.286, 10.88], [-3.566, 3.772, 10.916], [-10.593, 3.774, 10.931], [-2.116, 5.286, 11.177], [-9.141, 5.283, 11.172], [-2.121, 2.268, 11.181], [-9.149, 2.27, 11.178], [-6.966, 3.765, 12.354], [-13.973, 3.764, 12.349], [-6.916, 0.705, 12.401], [-13.928, 0.703, 12.425], [-1.963, 0.739, 12.676], [-8.992, 0.739, 12.672], [-5.49, 2.272, 12.642], [-12.497, 2.267, 12.658], [-4.036, 0.745, 12.887], [-11.062, 0.727, 12.882], [-3.974, 3.713, 12.971], [-10.992, 3.72, 13.005], [-1.747, 2.383, 13.964], [-8.775, 2.377, 13.975], [-1.891, 5.171, 14.018], [-8.913, 5.207, 14.044], [-3.941, 5.294, 14.372], [-10.942, 5.314, 14.402], [-0.343, 3.851, 14.542], [-7.379, 3.849, 14.538], [-5.946, 5.377, 14.504], [-12.937, 5.384, 14.542], [-6.093, 2.242, 14.59], [-13.063, 2.303, 14.612], [-8.073, 3.863, 16.767], [-8.034, 6.888, 16.429], [-10.481, 5.428, 16.619], [-12.835, 3.877, 17.094], [-10.509, 8.438, 16.357], [-12.824, 6.928, 17.065], [-15.225, 5.501, 16.784], [-17.602, 3.832, 16.134], [-15.275, 8.402, 16.85], [-17.606, 6.97, 16.004], [-5.692, 5.481, 17.227], [-5.66, 8.429, 17.267], [-5.476, 3.941, 19.49], [-5.463, 6.923, 19.52], [-7.868, 5.444, 19.186], [-10.169, 3.888, 19.018], [-7.834, 8.422, 19.214], [-10.186, 6.959, 19.008], [-12.49, 5.419, 19.397], [-14.902, 3.934, 19.275], [-12.519, 8.44, 19.412], [-14.9, 6.924, 19.306], [-17.237, 5.428, 18.788], [-17.238, 8.449, 18.89], [-3.765, 3.917, 21.694], [-3.765, 6.937, 21.694], [-6.105, 5.427, 21.694], [-8.445, 3.917, 21.694], [-6.105, 8.447, 21.694], [-8.445, 6.937, 21.694], [-10.785, 5.427, 21.694], [-13.124, 3.917, 21.694], [-10.785, 8.447, 21.694], [-13.124, 6.937, 21.694], [-15.464, 5.427, 21.694], [-15.464, 8.447, 21.694], [-6.885, 3.917, 24.047], [-6.885, 6.937, 24.047], [-9.225, 5.427, 24.047], [-11.564, 3.917, 24.047], [-9.225, 8.447, 24.047], [-11.564, 6.937, 24.047], [-13.904, 5.427, 24.047], [-16.244, 3.917, 24.047], [-13.904, 8.447, 24.047], [-16.244, 6.937, 24.047], [-4.545, 5.427, 24.047], [-4.545, 8.447, 24.047]]}, "structure_relaxed_by_DFT": {"cell_angstrom": [[0.0, 6.04, 0.0], [-14.039, 0.0, 0.0], [0.0, 0.0, 29.547]], "elements": ["Mo", "Mo", "Mo", "Mo", "C", "C", "C", "C", "Mo", "Mo", "Mo", "Mo", "Mo", "Mo", "Mo", "Mo", "C", "C", "C", "C", "Mo", "Mo", "Mo", "Mo", "Mo", "Mo", "Mo", "Mo", "C", "C", "C", "C", "Mo", "Mo", "Mo", "Mo", "Mo", "Mo", "Mo", "Mo", "C", "C", "C", "C", "Mo", "Mo", "Mo", "Mo", "Mo", "Mo", "Mo", "Mo", "C", "C", "C", "C", "Mo", "Mo", "Mo", "Mo", "Mo", "Mo", "Mo", "Mo", "C", "C", "C", "C", "Mo", "Mo", "Mo", "Mo", "Ag", "Ag", "Ag", "Ag", "Ag", "Ag", "Ag", "Ag", "Ag", "Ag", "Ag", "Ag", "Ag", "Ag", "Ag", "Ag", "Ag", "Ag", "Ag", "Ag", "Ag", "Ag", "Ag", "Ag", "Ag", "Ag", "Ag", "Ag", "Ag", "Ag", "Ag", "Ag", "Ag", "Ag", "Ag", "Ag", "Ag", "Ag", "Ag", "Ag", "Ag", "Ag", "Ag", "Ag", "Ag", "Ag", "Ag", "Ag"], "positions_angstrom": [[-6.094, 3.778, 5.5], [-13.114, 3.778, 5.5], [-6.236, 0.759, 5.655], [-13.255, 0.759, 5.655], [-1.283, 0.702, 5.688], [-8.303, 0.702, 5.688], [-4.729, 2.273, 5.515], [-11.748, 2.273, 5.515], [-3.352, 0.756, 6.053], [-10.371, 0.756, 6.053], [-3.399, 3.776, 6.266], [-10.419, 3.776, 6.266], [-1.224, 2.31, 7.119], [-8.244, 2.31, 7.119], [-1.192, 5.34, 7.238], [-8.212, 5.34, 7.238], [-4.725, 5.299, 5.513], [-11.745, 5.299, 5.513], [-6.771, 3.784, 7.381], [-13.79, 3.784, 7.381], [-5.303, 5.31, 7.677], [-12.323, 5.31, 7.677], [-5.309, 2.242, 7.677], [-12.329, 2.242, 7.677], [-3.107, 3.813, 8.815], [-10.127, 3.813, 8.815], [-3.076, 0.716, 8.804], [-10.096, 0.716, 8.804], [-5.149, 0.739, 9.147], [-12.168, 0.739, 9.147], [-1.639, 2.281, 9.147], [-8.659, 2.281, 9.147], [-0.207, 0.736, 9.407], [-7.227, 0.736, 9.407], [-0.174, 3.756, 9.443], [-7.194, 3.756, 9.443], [-5.023, 2.306, 10.575], [-12.041, 2.3, 10.589], [-4.982, 5.322, 10.623], [-11.998, 5.327, 10.637], [-0.048, 5.294, 10.884], [-7.076, 5.292, 10.874], [-3.57, 3.774, 10.928], [-10.595, 3.774, 10.957], [-2.124, 5.304, 11.128], [-9.152, 5.303, 11.133], [-2.123, 2.262, 11.177], [-9.157, 2.255, 11.174], [-6.971, 3.762, 12.318], [-13.99, 3.762, 12.334], [-6.945, 0.708, 12.378], [-13.96, 0.705, 12.397], [-1.986, 0.73, 12.654], [-9.017, 0.721, 12.66], [-5.521, 2.259, 12.599], [-12.537, 2.256, 12.626], [-4.058, 0.73, 12.852], [-11.093, 0.71, 12.877], [-4.016, 3.696, 12.974], [-11.036, 3.687, 13.017], [-1.799, 2.42, 13.918], [-8.796, 2.406, 13.918], [-1.904, 5.185, 14.01], [-8.94, 5.217, 14.054], [-3.929, 5.315, 14.372], [-10.941, 5.326, 14.414], [-0.373, 3.852, 14.588], [-7.398, 3.857, 14.536], [-5.952, 5.349, 14.412], [-12.946, 5.356, 14.49], [-6.101, 2.291, 14.532], [-13.106, 2.303, 14.565], [-8.094, 3.83, 16.725], [-8.008, 6.884, 16.319], [-10.441, 5.409, 16.626], [-12.8, 3.866, 16.996], [-10.525, 8.402, 16.202], [-12.81, 6.894, 16.949], [-15.221, 5.487, 16.738], [-17.58, 3.8, 16.086], [-15.242, 8.36, 16.776], [-17.598, 7.006, 15.896], [-5.69, 5.447, 17.115], [-5.658, 8.398, 17.18], [-5.49, 3.928, 19.363], [-5.461, 6.896, 19.394], [-7.88, 5.438, 19.073], [-10.173, 3.848, 18.973], [-7.83, 8.393, 19.112], [-10.195, 6.963, 18.961], [-12.492, 5.406, 19.263], [-14.897, 3.912, 19.16], [-12.538, 8.416, 19.27], [-14.904, 6.908, 19.213], [-17.234, 5.407, 18.727], [-17.236, 8.437, 18.8], [-3.76, 3.904, 21.552], [-3.76, 6.924, 21.552], [-6.1, 5.414, 21.552], [-8.439, 3.904, 21.552], [-6.1, 8.434, 21.552], [-8.439, 6.924, 21.552], [-10.779, 5.414, 21.552], [-13.119, 3.904, 21.552], [-10.779, 8.434, 21.552], [-13.119, 6.924, 21.552], [-15.459, 5.414, 21.552], [-15.459, 8.434, 21.552], [-6.879, 3.904, 23.905], [-6.879, 6.923, 23.905], [-9.219, 5.414, 23.905], [-11.559, 3.904, 23.905], [-9.219, 8.433, 23.905], [-11.559, 6.923, 23.905], [-13.899, 5.414, 23.905], [-16.239, 3.904, 23.905], [-13.899, 8.433, 23.905], [-16.239, 6.923, 23.905], [-4.54, 5.414, 23.905], [-4.54, 8.433, 23.905]]}, "notes_on_the_results": {"warnings": ["The interface on the other reconstruction lies within 0.1 J/m² of this one, which is too near to tell which would form. It has a height of 2.07 Å.", "The film lies on a reconstruction that, when bare, is 0.17 J/m² above the other. The work to part assumes that the face has time to rebuild as it's bared, and would be 2.47 J/m² if it hadn't.", "The face's reconstructions come from short searches, so the film or the bare face may prefer yet another."], "why_null": "work_to_part_by_PET_MAD_J_per_m2 and given_back_as_sides_relax_J_per_m2 weren't calculated for the slabs that give the work to part."}, "run_times": ["search of a film's placings with PET-MAD (120 atoms): 86 s on 16 vCPUs (AMD EPYC).", "r²SCAN+rVV10 relaxation of a slab, 5 runs (48 to 120 atoms): 105 to 542 s each on 16 vCPUs (AMD EPYC, Intel Xeon).", "r²SCAN+rVV10 single point of a bare slab, 2 runs (72 atoms): 41 to 77 s each on 16 vCPUs (Intel Xeon).", "r²SCAN+rVV10 single point of a bare film in the DFT code, 2 runs (48 atoms): 28 to 41 s each on 16 vCPUs (Intel Xeon).", "r²SCAN+rVV10 single point of a joined cell, 2 runs (120 atoms): 85 to 449 s each on 16 vCPUs (AMD EPYC, Intel Xeon).", "search of a film's placings with PET-MAD (120 atoms): 116 s on 16 vCPUs (AMD EPYC).", "r²SCAN+rVV10 relaxation of a joined cell (120 atoms): 490 s on 16 vCPUs (Intel Xeon).", "r²SCAN+rVV10 relaxation of a bare slab, 2 runs (72 atoms): 87 to 285 s each on 16 vCPUs (AMD EPYC, Intel Xeon).", "r²SCAN+rVV10 relaxation of a bare film in the DFT code, 2 runs (48 atoms): 114 to 452 s each on 16 vCPUs (AMD EPYC, Intel Xeon)."]}